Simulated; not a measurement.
{"formula": "LaRhIn2", "space_group": "Cmcm", "property": "Bader charges", "method": {"name": "r²SCAN, with Bader's analysis of the density", "program": "our DFT code", "known_error": "In our tests on over 100 crystals, our DFT code's and VASP's mean charges of an element differed by 0.01 e in the median, and by about 0.3 e at most, in perchlorates, where our DFT code's match a calculation with all the electrons."}, "notes": ["A Bader charge is not an oxidation state: in a salt it's usually smaller, and in an alloy it also counts how the atoms share the space.", "Our own script averages the atoms' charges, and gives any maximum of the density on a bond between two like atoms of a non-metal or metalloid to those atoms.", "Electrons between the atoms, as in an electride, count as an atom's unless the density has a maximum there."], "values": {"mean_charges_e": {"La": 1.37, "Rh": -1.18, "In": -0.1}, "mean_basin_volumes_Å3": {"La": 23.1, "Rh": 22.9, "In": 23.5}}, "structure": {"cell": {"a": 4.582, "b": 10.181, "c": 7.968}, "sites": [["La", "4c", 0, 0.0605, 0.25], ["Rh", "4c", 0, 0.7997, 0.25], ["In", "8f", 0, 0.3494, 0.0496]], "relaxed_in": "r²SCAN", "starting_structure": "a measured one from the Crystallography Open Database"}, "ground_state": {"method": "r²SCAN", "program": "our DFT code", "energy_above_hull_meV_per_atom": 0, "magnetic_order": "none"}, "run_times": {"this_property": ["Our DFT code, r²SCAN single point with Bader charges (8 atoms, 480 k-points): 16 s on 4 vCPUs (AMD EPYC)."]}}